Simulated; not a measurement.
{"material": "amorphous SiO₂/largely crystalline HfO₂ with an oxide layer of 50% Ba and 50% Tl, at 10.9×10¹⁴ cations/cm²", "family": "thinner and thicker dipole layers between amorphous silica and largely crystalline hafnia", "design": {"dopant": "Tl", "codopant": "Ba", "share": 50, "cations": 12}, "added_cations_1e14_per_cm2": {"Ba": 5.44, "Tl": 5.44}, "method": "Learned potentials made this structure. NEP89 quenched the two films, and PET-MAD relaxed them, and then, with every mass set to 25 u, melted the middle of the stack at 5000 K, held it at 3200 K for 4.5 ps, cooled it to 1400 K in 9 ps and then to 100 K, and relaxed it. r²SCAN at 500 eV (PAW, Γ point, dipole correction) then relaxed it for up to 12 steps, towards 0.12 eV/Å. Atoms tagged 0 stayed where the potentials put them, and those tagged 2 moved as one body. The undoped stacks' and crystalline oxides' values were calculated beforehand in the DFT code, with the same PAW files. A threshold shift is the vacuum step of a blank, which is the same stack with a layer of HfO₂, less this stack's. The blank's layer has as many cations as this one. What HSE06 adds to the blank is taken from a blank with eight. No cell was tested for whether bonds still join the silica to the hafnia.", "check_against_measurements": "At this dose the method failed its check. With La, Al and Y, mean shifts from the blank were 0.37 V off, where predicting no shift gives 0.29, though the three came out in the measured order. From the stack with no layer, which wasn't the check's zero, they were 0.20 V off. The measured values were interpolated or scaled from other doses, and the other elements and quantities are unchecked at this one. No measured shift was compared for Ba. No measured shift was compared for Tl.", "limits": "There is no silicon channel, gate metal or fixed charge, and the layer was put at the interface by hand. The potentials have no explicit long-range electrostatics. PET-MAD's energies favour large dipoles more than r²SCAN's do, so it probably exaggerates differences between layers. The slab's free faces can set its gap. The melt's height is fixed by an assumed volume for each oxide, which the added thickness mostly repeats.", "note": "This is one small glass. Its step scatters from glass to glass by 0.6 to 1.2 V, depending on the layer, so only the mean of many is a prediction. A state's shares are as the DFT code divides it among the atoms, and another division would give other shares.", "zero_of_the_shifts": "The blank only adds HfO₂ to HfO₂, which should shift nothing, yet its vacuum step lies 0.41 ± 0.05 V from that of the stack with no layer, for an unknown cause. So the zero of these shifts is unsure by about that much, and those from the blank were mostly more negative than the measured ones.", "threshold_shift_of_all_cells_V": {"mean": -1.543, "standard_error": 0.081, "cells": 124, "mean_from_the_stack_with_no_layer": -1.138}, "r2SCAN": {"vacuum_step_hafnia_less_silica_eV": 0.454, "slab_gap_eV": 3.011, "highest_filled_state_shares": {"Si": 0.0, "O": 0.83, "Hf": 0.03, "Ba": 0.02, "Tl": 0.11}, "lowest_empty_state_shares": {"Si": 0.02, "O": 0.33, "Hf": 0.01, "Ba": 0.09, "Tl": 0.54}, "threshold_shift_V": -2.569, "largest_force_left_eV_per_angstrom": 0.07, "dopants": {"Ba": {"effective_coordination_number": 5.27, "oxygen_bond_angstrom": 2.679, "share_of_its_oxygens_on_Si": 0.5, "share_of_its_oxygens_on_Hf": 0.54}, "Tl": {"effective_coordination_number": 2.85, "oxygen_bond_angstrom": 2.521, "share_of_its_oxygens_on_Si": 0.67, "share_of_its_oxygens_on_Hf": 0.33}}, "Si_O_Si_bridges": 43, "oxygens_on_one_Si": 10, "O_O_bonds": 0}, "structure_from_the_learned_potentials": {"cell_angstrom": [10.5, 10.5, 31.0], "elements": "Si O Si O Si O Si Si O O O Si O Si O O O Si O O O O Si O Si O O O O Si O O O O O O Si Si Si Si Si O O O O O Si O O O O O O O O O Si O O O Si Si O O O Si O Si O O Si Si O O Hf Hf O O Hf O Hf O O O O Hf Hf O Hf O Hf O O Hf O O O O O Hf O Hf O O O O Hf O O O O Hf O O Hf O O Hf Hf O O Hf O Hf Hf O Hf O O O Hf O O O Hf O O O O O O Hf Hf O Ba Ba Tl Tl Ba O O O O Ba Tl Tl Ba Tl O O O O O Ba Tl", "tags": "010100001111110111111101100110010010111010000111100000100001010011010010121221122121122112221112211121211111221211112211122212121221221222121222111111111111111111111", "positions_angstrom": [[3.743, 9.258, 7.375], [5.102, 4.561, 10.35], [0.996, 9.025, 6.534], [4.041, 2.284, 11.135], [5.669, 6.847, 7.542], [3.729, 0.395, 7.589], [1.188, 6.043, 6.215], [9.689, 3.949, 5.983], [7.938, 7.919, 10.879], [1.903, 8.6, 12.51], [7.52, 7.444, 13.612], [8.74, 1.342, 9.432], [1.016, 7.644, 10.342], [1.644, 4.421, 10.839], [6.398, 7.084, 8.967], [8.942, 9.358, 12.837], [1.717, 3.178, 11.944], [5.635, 8.052, 16.644], [0.241, 4.633, 10.071], [8.967, 0.114, 10.476], [5.472, 5.421, 12.842], [9.097, 4.044, 12.787], [3.985, 4.706, 6.336], [8.477, 1.465, 12.698], [3.032, 2.246, 12.425], [5.349, 4.508, 5.41], [6.988, 3.467, 7.244], [8.766, 2.663, 10.378], [2.851, 0.61, 12.593], [10.188, 5.199, 8.649], [9.614, 4.097, 7.61], [0.373, 0.388, 12.372], [8.946, 6.193, 8.933], [3.477, 3.138, 6.574], [2.081, 5.779, 11.657], [4.702, 2.614, 8.656], [6.12, 4.715, 11.594], [7.592, 8.469, 12.404], [4.143, 3.371, 9.934], [4.295, 1.884, 7.272], [8.339, 2.949, 11.954], [2.595, 9.152, 6.226], [4.532, 5.652, 7.586], [8.241, 4.316, 5.278], [0.747, 9.041, 8.145], [2.681, 4.004, 9.67], [1.197, 7.178, 11.934], [7.388, 5.432, 10.878], [0.137, 6.792, 13.039], [8.18, 1.117, 6.24], [0.695, 7.567, 5.867], [9.844, 1.242, 8.249], [0.072, 10.287, 6.046], [0.232, 5.026, 5.397], [1.854, 10.108, 10.348], [2.716, 5.594, 5.811], [6.854, 4.629, 6.092], [5.634, 1.477, 6.459], [7.288, 1.22, 8.65], [6.721, 3.229, 12.03], [9.772, 1.103, 6.598], [9.301, 0.219, 12.071], [5.046, 8.304, 7.039], [3.22, 8.6, 8.769], [5.328, 9.395, 15.755], [7.7, 6.658, 9.888], [6.85, 6.189, 6.602], [1.701, 8.788, 9.409], [0.929, 5.877, 7.826], [10.278, 2.436, 5.799], [1.742, 10.13, 11.963], [7.044, 1.832, 7.154], [6.109, 3.187, 15.794], [3.135, 2.997, 23.709], [5.628, 1.219, 20.388], [1.886, 6.489, 25.296], [5.989, 4.744, 25.72], [9.416, 10.218, 19.931], [2.78, 9.949, 21.575], [0.739, 4.74, 25.722], [1.886, 2.991, 25.296], [4.305, 1.245, 22.082], [8.384, 2.991, 23.71], [9.632, 1.245, 22.065], [5.714, 1.151, 18.413], [9.798, 8.239, 24.192], [7.136, 2.992, 25.296], [7.013, 7.124, 20.295], [3.046, 3.055, 21.64], [0.742, 8.24, 25.716], [4.548, 8.243, 24.191], [5.663, 9.993, 23.906], [7.056, 4.807, 21.72], [5.613, 4.707, 20.331], [4.344, 6.374, 20.112], [0.741, 1.242, 25.719], [8.383, 6.495, 23.709], [9.539, 2.813, 19.931], [7.284, 7.824, 16.908], [5.308, 8.257, 20.127], [3.182, 4.745, 25.668], [8.41, 6.309, 21.614], [0.412, 6.488, 23.906], [6.581, 5.166, 18.536], [4.281, 8.268, 21.967], [1.671, 8.221, 21.827], [8.299, 10.172, 21.603], [9.345, 8.245, 21.866], [0.414, 2.992, 23.906], [3.133, 9.991, 23.708], [9.676, 8.107, 18.225], [9.799, 4.74, 24.193], [4.289, 3.07, 20.066], [9.468, 6.22, 19.914], [0.368, 1.218, 20.075], [1.821, 1.377, 21.485], [8.433, 1.245, 25.667], [1.885, 9.99, 25.293], [0.244, 8.202, 20.051], [1.328, 1.937, 18.556], [7.126, 1.301, 21.862], [9.799, 1.242, 24.192], [5.991, 1.242, 25.721], [7.135, 6.492, 25.295], [8.325, 3.015, 21.554], [3.183, 8.242, 25.666], [2.781, 6.463, 21.434], [3.183, 1.244, 25.661], [6.677, 9.781, 20.452], [8.43, 4.743, 25.664], [4.548, 4.743, 24.193], [9.545, 4.687, 22.132], [8.434, 8.242, 25.668], [8.383, 9.993, 23.71], [8.173, 6.547, 18.319], [5.662, 2.992, 23.907], [3.134, 6.492, 23.709], [5.992, 8.245, 25.719], [1.658, 6.872, 19.707], [0.41, 9.991, 23.906], [9.048, 5.401, 17.0], [4.551, 1.242, 24.19], [7.137, 9.992, 25.297], [5.662, 6.494, 23.905], [3.421, 0.263, 17.804], [7.167, 5.228, 14.841], [8.304, 10.019, 17.734], [4.458, 4.322, 17.085], [9.573, 7.871, 15.122], [3.658, 2.736, 13.781], [4.327, 4.726, 22.106], [6.809, 2.959, 20.125], [1.452, 9.853, 19.862], [0.793, 4.577, 18.798], [3.453, 5.194, 14.145], [4.633, 8.107, 13.681], [5.792, 1.217, 14.328], [0.322, 4.281, 14.214], [4.129, 10.071, 20.093], [5.15, 6.686, 15.906], [5.008, 8.325, 18.135], [1.89, 4.619, 21.212], [6.379, 9.534, 12.341], [7.677, 2.853, 17.797], [5.463, 10.07, 10.224]]}, "structure_after_r2SCAN": {"cell_angstrom": [10.5, 10.5, 31.0], "elements": "Si O Si O Si O Si Si O O O Si O Si O O O Si O O O O Si O Si O O O O Si O O O O O O Si Si Si Si Si O O O O O Si O O O O O O O O O Si O O O Si Si O O O Si O Si O O Si Si O O Hf Hf O O Hf O Hf O O O O Hf Hf O Hf O Hf O O Hf O O O O O Hf O Hf O O O O Hf O O O O Hf O O Hf O O Hf Hf O O Hf O Hf Hf O Hf O O O Hf O O O Hf O O O O O O Hf Hf O Ba Ba Tl Tl Ba O O O O Ba Tl Tl Ba Tl O O O O O Ba Tl", "tags": "010100001111110111111101100110010010111010000111100000100001010011010010121221122121122112221112211121211111221211112211122212121221221222121222111111111111111111111", "positions_angstrom": [[3.743, 9.258, 7.375], [5.062, 4.543, 10.375], [0.996, 9.025, 6.534], [4.035, 2.228, 11.114], [5.669, 6.847, 7.542], [3.729, 0.395, 7.589], [1.188, 6.043, 6.215], [9.689, 3.949, 5.983], [7.974, 7.911, 10.843], [1.875, 8.595, 12.504], [7.554, 7.448, 13.56], [8.742, 1.34, 9.431], [1.039, 7.631, 10.317], [1.663, 4.413, 10.827], [6.398, 7.084, 8.967], [9.05, 9.318, 12.77], [1.744, 3.173, 11.929], [5.951, 8.079, 16.483], [0.252, 4.638, 10.065], [8.977, 0.1, 10.448], [5.507, 5.373, 12.861], [9.106, 4.003, 12.807], [3.985, 4.706, 6.336], [8.487, 1.435, 12.672], [3.052, 2.237, 12.427], [5.349, 4.508, 5.41], [6.988, 3.467, 7.244], [8.795, 2.658, 10.369], [2.853, 0.602, 12.623], [10.188, 5.199, 8.649], [9.614, 4.097, 7.61], [0.396, 0.435, 12.325], [8.946, 6.193, 8.933], [3.477, 3.138, 6.574], [2.161, 5.777, 11.587], [4.702, 2.614, 8.656], [6.118, 4.68, 11.59], [7.671, 8.472, 12.372], [4.125, 3.342, 9.942], [4.295, 1.884, 7.272], [8.357, 2.93, 11.946], [2.595, 9.152, 6.226], [4.532, 5.652, 7.586], [8.241, 4.316, 5.278], [0.747, 9.041, 8.145], [2.666, 3.958, 9.637], [1.242, 7.143, 11.897], [7.365, 5.412, 10.851], [0.169, 6.683, 12.949], [8.18, 1.117, 6.24], [0.695, 7.567, 5.867], [9.844, 1.242, 8.249], [0.072, 10.287, 6.046], [0.232, 5.026, 5.397], [1.871, 10.106, 10.346], [2.716, 5.594, 5.811], [6.854, 4.629, 6.092], [5.634, 1.477, 6.459], [7.288, 1.22, 8.65], [6.736, 3.19, 11.974], [9.772, 1.103, 6.598], [9.331, 0.208, 12.039], [5.046, 8.304, 7.039], [3.22, 8.6, 8.769], [5.615, 9.409, 15.583], [7.702, 6.645, 9.887], [6.85, 6.189, 6.602], [1.707, 8.791, 9.41], [0.929, 5.877, 7.826], [10.278, 2.436, 5.799], [1.752, 10.132, 11.964], [7.044, 1.832, 7.154], [6.313, 3.132, 15.68], [3.657, 2.963, 23.452], [6.16, 1.165, 20.18], [2.408, 6.455, 25.038], [6.512, 4.71, 25.462], [9.879, 10.207, 19.647], [3.259, 9.914, 21.343], [1.262, 4.706, 25.465], [2.409, 2.958, 25.038], [4.823, 1.235, 21.833], [8.907, 2.957, 23.453], [10.159, 1.21, 21.794], [6.329, 1.016, 18.206], [10.32, 8.205, 23.934], [7.659, 2.958, 25.039], [7.483, 7.072, 20.026], [3.564, 3.006, 21.386], [1.264, 8.206, 25.459], [5.071, 8.21, 23.934], [6.186, 9.959, 23.649], [7.566, 4.779, 21.475], [6.108, 4.67, 20.11], [4.829, 6.338, 19.875], [1.264, 1.208, 25.461], [8.906, 6.461, 23.452], [10.019, 2.769, 19.654], [7.588, 7.839, 16.752], [5.774, 8.232, 19.91], [3.705, 4.711, 25.411], [8.912, 6.271, 21.363], [0.934, 6.454, 23.649], [7.013, 5.125, 18.254], [4.759, 8.229, 21.718], [2.153, 8.179, 21.558], [8.819, 10.138, 21.365], [9.858, 8.206, 21.58], [0.937, 2.958, 23.648], [3.655, 9.957, 23.451], [10.103, 8.084, 17.946], [10.321, 4.706, 23.935], [4.794, 3.018, 19.782], [9.917, 6.168, 19.621], [0.859, 1.179, 19.816], [2.334, 1.348, 21.203], [8.956, 1.211, 25.41], [2.408, 9.956, 25.036], [0.735, 8.159, 19.795], [1.81, 1.902, 18.296], [7.655, 1.271, 21.612], [10.322, 1.208, 23.935], [6.513, 1.208, 25.464], [7.657, 6.459, 25.037], [8.84, 2.989, 21.297], [3.706, 8.208, 25.409], [3.27, 6.418, 21.186], [3.705, 1.21, 25.404], [7.16, 9.703, 20.302], [8.953, 4.709, 25.407], [5.071, 4.709, 23.935], [10.061, 4.667, 21.855], [8.956, 8.208, 25.411], [8.905, 9.959, 23.453], [8.583, 6.548, 18.101], [6.185, 2.958, 23.65], [3.656, 6.458, 23.452], [6.514, 8.211, 25.461], [2.123, 6.819, 19.452], [0.932, 9.957, 23.649], [9.406, 5.498, 16.639], [5.073, 1.208, 23.933], [7.659, 9.958, 25.04], [6.185, 6.46, 23.647], [3.91, 0.261, 17.605], [7.342, 5.228, 14.777], [8.793, 10.067, 17.523], [4.78, 4.302, 17.035], [9.807, 7.834, 15.073], [3.716, 2.748, 13.752], [4.844, 4.673, 21.841], [7.305, 2.938, 19.89], [1.924, 9.815, 19.603], [1.242, 4.536, 18.584], [3.535, 5.184, 14.222], [4.76, 8.07, 13.64], [5.92, 1.209, 14.216], [0.38, 4.19, 14.272], [4.618, 10.064, 19.885], [5.387, 6.741, 15.746], [5.318, 8.352, 17.954], [2.406, 4.569, 20.953], [6.506, 9.588, 12.288], [8.091, 2.833, 17.542], [5.532, 10.001, 10.209]]}, "run_times": ["melt and quench of 2 cells with the learned potential PET-MAD, 64 runs (165 atoms): 3,746 to 5,618 s each on 4 vCPUs (AMD EPYC).", "r²SCAN relaxation, 124 runs (165 atoms): 135 to 843 s each on 16 vCPUs (AMD EPYC, Intel Xeon).", "HSE06 single point, 4 runs (165 atoms): 507 to 550 s each on 16 vCPUs (AMD EPYC)."]}